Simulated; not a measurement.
{"material": "amorphous SiO₂", "defect": "Sr in place of Si", "method": "These results are calculated by density functional theory, in the hybrid HSE06 unless a key names another functional. The film is modelled by 6 periodic cells, with no surface, which were chosen from 12 for a low energy, a wide gap and few dangling bonds. First the learned potential PET-MAD-S 1.6 quenched them from the melt at about 80 K/ps, with springs to keep hot anions from pairing. r²SCAN then aged each by keeping whichever of over 100 local disturbances lowered it, and r²SCAN+rVV10 relaxed it to zero stress. Plain r²SCAN then relaxed its atoms once more. Each site is a random Si atom of a cell. The film only relaxes about the defect, and isn't melted or annealed with it, so an impurity that was there during growth may be bonded otherwise. Our plane-wave PAW DFT code relaxed each charge at fixed volume and spin, first in r²SCAN (500 eV) from distorted starts and from the neighbouring charges' structures, and then in HSE06 (450 eV) from the best of those, at the k-point (¼, ¼, ¼), with Γ too for the band edges. Spin–orbit coupling and zero-point motion are left out. Charged cells have Kumagai and Oba's correction, and vertical levels that of Gake et al., both in our own code, with the film's dielectric constants from perturbation theory in r²SCAN, at Γ in one to three of its cells.", "known_error": "In our tests, mostly on vacancies, H and main-group guests in oxides and nitrides, a site's thermodynamic level in HSE06 moved by 0.05 eV in VASP at the same structures (root mean square), by 0.2 in a cell four times as large, and by 0.2 with 60% more starts, which moved a mean of six sites by 0.1. Most hardly moved, and a few by 1 eV or more. Those starts moved HSE06's vertical levels by 0.4 eV, and formation energies in both HSE06 and r²SCAN by 0.2, apart from two sites in Si₃N₄. Where we compared them, HSE06's gaps of such cells lay from about 1.5 eV under measured ones (SiO₂ and AlN) to about 1 over (Nb₂O₅), so whether a level near an edge is in a real film's gap isn't settled.", "check_against_measurements": "In HSE06, eleven vertical levels in amorphous oxides were 0.9 eV from measured absorption, photoemission and detrapping energies (root mean square), which misses our bar of 0.6, though an absorption also has the attraction that these leave out. The error in a change was 1.2 eV, against 2.1 for predicting none. HSE06's thermodynamic levels in two silicate glasses failed against redox potentials in melts: under 80% of pairs were in order, and changes were worse than predicting none. A melt compensates each charge and these cells don't, and the errors follow the defect's charge, by about 1 eV for each unit.", "warnings": ["Some of these results are doubtful; see the notes after them."], "definitions": "A level is the Fermi level at which two relaxed charges are equal in energy, whatever barrier lies between them. A vertical level keeps the atoms of its first charge, and has no attraction between electron and hole. Each method's edges are its own highest filled and lowest empty levels of the same cell with nothing added. They can be tail states, and they and the film's own traps can lie on the miscoordinated atoms that a fast quench leaves. U is the level at which a charge gains an electron less that at which it loses one. It is given only at sites where every carrier is on or beside the defect, and the spin on the Sr changes in both steps with no bond between anions made or broken, so its mean needn't be the difference of the mean levels. A carrier counts as spread if under about half of it lies in a sphere of 15 atoms' volume. So small a cell can't hold a shallow, hydrogen-like state. A state with no unpaired electron is spin-restricted. Each method has its own state of each charge, which is the lowest that it found, except that one with a spread carrier has to be 0.7 eV lower to count, and one with a carrier trapped elsewhere 0.5 eV. Charges that weren't tried can be lower, as the film itself can trap further carriers. A bond is any contact within 0.45 Å of the covalent radii's sum that no third atom bridges at over 80°. Formation energies have the Fermi level at the method's own valence edge, and exchange atoms with fcc Sr and Si. They leave out what the glass itself gained, where undoing the defect shows a gain. If the Sr held all the change, its formal valence would be the charge plus 4. An atom's spin or share is that in its Voronoi cell.", "charges_tried": ["0", "−1", "−2"], "site": "5 of 6", "place_angstrom": [7.87, 10.96, 6.2], "bonds_of_the_Si_that_was_there_in_r2scan": "O at 1.60, O at 1.61, O at 1.61, O at 1.62 Å", "the_host_cells_atoms_by_number_of_bonds_in_r2scan": {"O": {"2": 72}, "Si": {"4": 36}}, "structure_before_relaxing_made_from_the_r2scan_host": {"lattice_angstrom": [[11.877, -0.06, -0.297], [-0.068, 11.385, -0.465], [-0.317, -0.476, 11.243]], "positions_angstrom": {"O1": [5.76, 6.25, 10.24], "O2": [6.48, -0.36, 7.38], "O3": [9.84, 4.15, 0.96], "O4": [4.8, 6.81, 7.69], "O5": [5.25, 3.54, -0.12], "O6": [11.4, 9.49, 7.95], "O7": [1.22, 1.02, 10.57], "O8": [0.94, 4.47, 8.99], "O9": [3.06, 2.71, 9.34], "O10": [4.76, 6.53, 3.7], "O11": [6.75, 5.13, 1.15], "O12": [8.39, 1.08, 6.36], "O13": [3.46, 5.29, 9.33], "O14": [11.2, 0.19, 5.59], "O15": [4.84, 10.05, 8.8], "O16": [8.43, 9.53, -0.23], "O17": [0.31, 7.93, 6.27], "O18": [10.52, 5.15, 7.31], "O19": [1.69, 4.62, 3.09], "O20": [1.73, 10.85, 5.32], "O21": [11.64, 9.66, 3.37], "O22": [7.74, 4.56, 10.16], "O23": [7.79, 10.16, 4.8], "O24": [3.38, 1.71, 6.04], "O25": [1.14, 8.69, 1.66], "O26": [3.09, -0.08, 7.99], "O27": [7.16, 10.96, 9.42], "O28": [11.54, 10.78, 1.01], "O29": [11.13, 3.67, 3.34], "O30": [5.88, 9.14, 3.41], "O31": [1.48, 3.14, 5.09], "O32": [8.21, 7.13, 0.59], "O33": [2.55, 6.49, 1.58], "O34": [5.38, 1.32, 9.15], "O35": [4.0, 4.14, 4.92], "O36": [0.9, 0.68, 3.74], "O37": [10.39, 8.42, 1.27], "O38": [9.08, 2.22, 2.79], "O39": [0.43, 2.06, 1.6], "O40": [10.5, 5.2, 9.89], "O41": [5.85, 4.47, 8.34], "O42": [8.43, 3.48, 5.41], "O43": [0.14, 6.98, 8.76], "O44": [8.76, 6.06, 5.4], "O45": [2.18, 11.55, 1.0], "O46": [9.72, 10.61, 9.69], "O47": [0.37, 5.49, 5.24], "O48": [2.37, 10.06, 9.78], "O49": [11.27, 2.87, 10.47], "O50": [2.61, 6.65, 6.09], "O51": [4.87, 4.12, 2.52], "O52": [2.78, 4.05, 7.15], "O53": [8.74, 4.79, 3.16], "O54": [9.83, 7.63, 7.18], "O55": [2.08, 3.88, 0.6], "O56": [8.58, 0.67, 0.89], "O57": [3.46, 8.61, 2.96], "O58": [8.94, 10.24, 7.17], "O59": [8.21, 9.15, 2.38], "O60": [2.93, 8.65, 7.65], "O61": [7.23, 0.16, 3.11], "O62": [4.5, 8.36, 5.51], "O63": [6.49, 4.88, 4.53], "O64": [12.04, 5.45, 0.88], "O65": [10.86, 0.6, 8.24], "O66": [10.53, 2.55, 6.63], "O67": [8.22, 3.13, 7.99], "O68": [8.02, 5.79, 7.86], "O69": [1.38, 7.4, 3.87], "O70": [1.12, 1.52, 7.31], "O71": [4.06, 1.26, -0.15], "O72": [6.72, 2.42, 1.75], "Si73": [2.38, 0.64, 6.76], "Si74": [1.17, 6.89, 5.38], "Si75": [8.08, 4.83, 4.62], "Si76": [5.0, 4.93, 3.92], "Si77": [8.91, 2.57, 6.63], "Si78": [0.38, 11.02, 4.43], "Si79": [1.68, 5.13, 1.58], "Si80": [2.34, -0.01, 11.17], "Si81": [4.96, 5.73, 8.9], "Si82": [11.41, 1.22, 6.86], "Si83": [0.97, 2.71, 0.21], "Si84": [2.16, 7.78, 2.51], "Si85": [0.64, 4.23, 4.26], "Si86": [2.52, 4.12, 8.73], "Si87": [3.27, 9.99, 8.44], "Si88": [7.87, 1.35, 2.16], "Si89": [11.62, 9.34, 1.76], "Si90": [11.41, 7.98, 7.39], "Si91": [5.91, 3.77, 1.33], "Si92": [10.19, 10.55, 8.15], "Si93": [8.62, 11.03, -0.79], "Si94": [7.47, 4.44, 8.57], "Si95": [5.99, -0.18, 8.91], "Si96": [4.7, 8.15, 3.91], "Si97": [9.28, 6.15, 6.92], "Si98": [3.75, 7.59, 6.74], "Si99": [-0.37, 5.43, 8.9], "Si100": [9.73, 3.69, 2.53], "Si101": [0.83, 0.6, 2.14], "Si102": [4.27, 1.99, 10.14], "Si103": [7.25, 6.03, -0.09], "Si104": [8.8, 8.56, 1.0], "Si105": [10.65, 4.21, 11.17], "Si106": [7.23, 10.04, 3.3], "Si107": [2.95, 3.27, 5.77], "Sr108": [7.87, 10.96, 6.2]}}, "gap_in_hse06_ev": 7.45, "gap_in_r2scan_ev": 6.3, "levels": [{"charges": "0/−1", "above_valence_edge_in_hse06_ev": 3.75, "below_conduction_edge_in_hse06_ev": 3.7, "above_valence_edge_in_r2scan_ev": 2.58, "notes_on_hse06": ["Here the spin changes on the atoms beside the Sr, and hardly on the Sr itself."]}, {"charges": "−1/−2", "above_valence_edge_in_hse06_ev": 4.11, "below_conduction_edge_in_hse06_ev": 3.34, "above_valence_edge_in_r2scan_ev": 3.36, "notes_on_hse06": ["Here the spin changes on the atoms beside the Sr, and hardly on the Sr itself."]}], "vertical_levels": [{"from_charge": "−1", "to_charge": "0", "above_valence_edge_in_hse06_ev": 1.5, "below_conduction_edge_in_hse06_ev": 5.95}, {"from_charge": "−1", "to_charge": "−2", "above_valence_edge_in_hse06_ev": 6.42, "below_conduction_edge_in_hse06_ev": 1.03}, {"from_charge": "−2", "to_charge": "−1", "above_valence_edge_in_hse06_ev": 2.62, "below_conduction_edge_in_hse06_ev": 4.83}], "states_in_hse06": [{"charge": "0", "unpaired_electrons": 0, "carriers": "on or beside the defect", "lowest_of_the_charges_tried_at_fermi_levels": "below 3.75 eV", "formation_energy_in_r2scan_ev": 5.63, "bonds_of_the_added_Sr": "O at 2.22, O at 2.25, O at 2.74, O at 2.92, O at 3.02 Å", "new_bonds_between_anions": ["O2–O12 at 1.43 Å"], "other_minima": [{"uncorrected_energy_over_this_in_hse06_ev": 1.06, "unpaired_electrons": 2}], "unpaired_electrons_tried_in_either_method": [0, 2], "starts": {"HSE06": 4, "r²SCAN": 17}, "largest_force_ev_per_angstrom": 0.018, "relaxed_positions_of_atoms_that_moved_over_0.15_angstrom": {"O2": [6.59, 0.3, 7.15], "O4": [4.83, 6.99, 7.72], "O5": [5.26, 3.72, -0.02], "O6": [11.36, 9.17, 8.21], "O7": [1.36, 1.02, 10.62], "O8": [0.96, 4.35, 9.16], "O12": [7.96, 0.61, 6.87], "O13": [3.39, 5.43, 9.27], "O14": [11.1, 0.27, 5.25], "O15": [5.01, 10.39, 8.29], "O16": [8.54, 9.5, -0.73], "O18": [10.59, 4.77, 7.42], "O20": [1.57, 10.82, 5.44], "O22": [7.56, 4.41, 10.1], "O23": [8.31, 9.82, 4.2], "O24": [3.19, 1.73, 6.05], "O26": [2.87, 0.13, 8.07], "O27": [7.26, 11.27, 9.27], "O28": [11.7, 10.78, 0.95], "O29": [11.01, 3.77, 3.39], "O32": [8.4, 7.08, 0.21], "O34": [5.45, 1.63, 9.17], "O36": [1.17, 0.52, 3.71], "O37": [10.26, 8.61, 1.18], "O38": [9.2, 2.02, 2.67], "O39": [0.64, 2.02, 1.69], "O41": [5.72, 4.59, 8.25], "O42": [7.85, 2.89, 5.32], "O43": [0.14, 6.75, 8.72], "O44": [8.91, 5.36, 5.45], "O45": [2.38, 11.49, 0.96], "O46": [9.87, 10.89, 9.74], "O48": [2.74, 10.12, 9.78], "O49": [11.28, 2.77, 10.62], "O51": [5.05, 4.09, 2.64], "O53": [8.43, 4.39, 3.19], "O54": [9.93, 7.26, 6.93], "O56": [8.48, 0.47, 0.84], "O58": [8.81, 9.64, 7.73], "O59": [7.7, 9.13, 1.67], "O60": [3.03, 8.86, 7.53], "O63": [6.39, 4.96, 4.78], "O65": [10.82, 0.13, 7.91], "O66": [10.01, 2.18, 6.59], "O67": [7.85, 2.99, 7.93], "O68": [8.08, 5.64, 7.86], "O70": [0.82, 1.58, 7.19], "O71": [4.21, 1.38, -0.12], "O72": [6.86, 2.47, 1.65], "Si73": [2.13, 0.72, 6.78], "Si75": [7.88, 4.39, 4.69], "Si77": [8.41, 2.19, 6.65], "Si80": [2.54, 0.03, 11.17], "Si82": [11.15, 1.04, 6.66], "Si87": [3.39, 10.2, 8.31], "Si90": [11.4, 7.8, 7.41], "Si91": [6.04, 3.85, 1.39], "Si92": [10.14, 10.27, 8.24], "Si93": [8.69, 11.1, -1.0], "Si94": [7.31, 4.38, 8.52], "Si95": [6.14, 0.24, 8.78], "Si97": [9.4, 5.75, 6.92], "Si99": [-0.37, 5.24, 8.99], "Si101": [1.04, 0.52, 2.13], "Si102": [4.34, 2.17, 10.22], "Si104": [8.74, 8.61, 0.59], "Si106": [7.32, 9.95, 3.01], "Sr108": [7.36, 9.14, 6.13]}}, {"charge": "−1", "unpaired_electrons": 1, "carriers": "on or beside the defect", "lowest_of_the_charges_tried_at_fermi_levels": "above 3.75 eV and below 4.11 eV", "formation_energy_in_r2scan_ev": 8.21, "correction_included_in_hse06_ev": 0.3, "bonds_of_the_added_Sr": "O at 2.22, O at 2.29, O at 2.38, O at 2.48 Å", "atoms_with_most_spin": [{"atom": "O2", "spin": 0.5, "from_the_added_atom_angstrom": 2.5, "bonds": "Si at 1.61, Sr at 2.48 Å"}, {"atom": "O12", "spin": 0.45, "from_the_added_atom_angstrom": 2.4, "bonds": "Si at 1.59, Sr at 2.38 Å"}], "unpaired_electrons_tried_in_either_method": [1], "starts": {"HSE06": 5, "r²SCAN": 14}, "largest_force_ev_per_angstrom": 0.024, "relaxed_positions_of_atoms_that_moved_over_0.15_angstrom": {"O2": [6.07, 0.04, 7.16], "O5": [5.19, 3.71, 0.01], "O6": [11.54, 9.03, 8.52], "O7": [1.34, 1.06, 10.68], "O8": [0.97, 4.16, 9.07], "O11": [6.84, 5.27, 1.12], "O12": [7.96, 0.69, 6.34], "O15": [4.92, 10.27, 8.74], "O16": [8.69, 9.49, -0.82], "O18": [10.62, 4.75, 7.29], "O19": [1.56, 4.72, 3.08], "O22": [7.58, 4.32, 10.07], "O23": [8.45, 9.71, 3.81], "O26": [3.03, 0.06, 8.01], "O27": [7.38, 10.98, 8.92], "O32": [8.46, 7.04, 0.08], "O34": [5.56, 1.48, 9.39], "O36": [1.03, 0.59, 3.78], "O37": [10.18, 8.63, 1.26], "O38": [9.2, 2.0, 2.54], "O39": [0.62, 2.07, 1.74], "O40": [10.47, 4.99, 9.83], "O41": [5.72, 4.45, 8.24], "O42": [8.41, 3.17, 5.47], "O43": [0.28, 6.6, 8.7], "O44": [8.96, 5.73, 5.38], "O46": [9.93, 10.91, 9.67], "O48": [2.52, 10.13, 9.8], "O49": [11.27, 2.76, 10.64], "O51": [5.1, 4.14, 2.64], "O53": [8.52, 4.44, 3.19], "O54": [9.91, 7.24, 7.31], "O56": [8.37, 0.57, 0.59], "O58": [9.45, 9.87, 7.25], "O59": [7.5, 9.07, 1.42], "O60": [3.04, 8.79, 7.63], "O61": [7.15, 0.12, 2.84], "O63": [6.5, 4.86, 4.81], "O65": [11.56, 0.09, 8.2], "O66": [10.18, 2.03, 7.03], "O67": [7.83, 2.77, 7.98], "O68": [8.07, 5.42, 7.75], "O70": [1.04, 1.65, 7.11], "O71": [4.16, 1.33, -0.02], "O72": [6.86, 2.5, 1.61], "Si75": [8.08, 4.54, 4.73], "Si77": [8.58, 2.11, 6.69], "Si82": [11.4, 1.0, 6.9], "Si87": [3.35, 10.14, 8.41], "Si88": [7.87, 1.26, 1.94], "Si90": [11.44, 7.74, 7.58], "Si91": [6.05, 3.87, 1.37], "Si92": [10.53, 10.3, 8.27], "Si93": [8.73, 11.08, -1.15], "Si94": [7.31, 4.19, 8.48], "Si95": [6.04, 0.06, 8.76], "Si97": [9.4, 5.77, 6.93], "Si99": [-0.33, 5.11, 8.89], "Si102": [4.36, 2.07, 10.28], "Si103": [7.3, 5.99, -0.25], "Si104": [8.73, 8.58, 0.51], "Si106": [7.3, 9.9, 2.8], "Sr108": [7.65, 9.71, 5.96]}}, {"charge": "−2", "unpaired_electrons": 0, "lowest_of_the_charges_tried_at_fermi_levels": "above 4.11 eV", "formation_energy_in_r2scan_ev": 11.57, "correction_included_in_hse06_ev": 1.33, "bonds_of_the_added_Sr": "O at 2.25, O at 2.30, O at 2.41, O at 2.46, O at 2.94 Å", "unpaired_electrons_tried_in_either_method": [0], "starts": {"HSE06": 3, "r²SCAN": 9}, "largest_force_ev_per_angstrom": 0.037, "relaxed_positions_of_atoms_that_moved_over_0.15_angstrom": {"O1": [5.8, 6.21, 10.1], "O2": [5.9, -0.45, 7.16], "O6": [11.69, 9.11, 8.72], "O12": [8.55, 0.68, 6.49], "O15": [4.84, 10.18, 9.0], "O16": [8.73, 9.47, -0.79], "O17": [0.1, 8.0, 6.33], "O18": [10.51, 4.87, 7.29], "O19": [1.55, 4.72, 3.1], "O22": [7.64, 4.34, 10.04], "O23": [8.39, 9.65, 3.86], "O25": [0.98, 8.69, 1.72], "O27": [7.32, 10.8, 8.83], "O32": [8.46, 7.04, 0.12], "O37": [10.16, 8.66, 1.33], "O38": [9.21, 1.99, 2.45], "O39": [0.55, 2.1, 1.7], "O41": [5.7, 4.35, 8.28], "O42": [8.46, 3.18, 5.46], "O43": [0.08, 6.82, 8.57], "O44": [8.88, 5.77, 5.35], "O46": [9.8, 10.91, 9.5], "O50": [2.46, 6.75, 6.17], "O51": [5.04, 4.14, 2.53], "O53": [8.56, 4.43, 3.16], "O54": [9.66, 7.32, 7.37], "O56": [8.3, 0.57, 0.51], "O58": [10.18, 9.57, 7.04], "O59": [7.49, 9.06, 1.43], "O61": [7.18, 0.1, 2.83], "O63": [6.49, 4.77, 4.7], "O65": [11.54, 0.32, 8.27], "O66": [10.46, 2.36, 6.99], "O67": [7.98, 2.81, 7.97], "O68": [7.92, 5.44, 7.69], "O69": [1.29, 7.48, 3.96], "O70": [1.21, 1.68, 7.18], "O72": [6.84, 2.48, 1.62], "Si74": [1.0, 6.98, 5.48], "Si75": [8.08, 4.52, 4.69], "Si77": [8.83, 2.17, 6.7], "Si84": [2.04, 7.84, 2.59], "Si88": [7.86, 1.24, 1.9], "Si89": [11.49, 9.43, 1.8], "Si90": [11.16, 8.07, 7.49], "Si92": [10.76, 10.38, 8.31], "Si93": [8.65, 11.04, -1.2], "Si94": [7.32, 4.16, 8.46], "Si95": [5.92, -0.17, 8.68], "Si97": [9.28, 5.85, 6.91], "Si100": [9.7, 3.54, 2.46], "Si103": [7.32, 5.98, -0.28], "Si104": [8.73, 8.57, 0.55], "Si106": [7.26, 9.87, 2.83], "Sr108": [7.92, 9.89, 6.1]}}], "notes_on_the_results": {"warnings": ["HSE06 often shares a hole between two O in silica, as at five of our six sites of Al there, where spin resonance finds it on one."]}}